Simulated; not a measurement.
{"formula": "Zr2Cr4Al3C3", "space_group": "C2/c", "property": "altermagnetism and spin splitting", "method": {"name": "r²SCAN", "program": "dft", "known_error": "Its classing of a given order agreed with a second analysis for all 137 antiferromagnets in our tests, so it is as sure as the calculated order and structure."}, "notes": ["The remaining notes are on the crystal's structure and ground state.", "r²SCAN puts the magnetic metals Cr, Fe and Co too low in energy beside many of their compounds, so one that has been made can seem unstable, most of all where that element is among its competing phases.", "r²SCAN can give a metal moments that are too large, or that the real one lacks, and can choose the wrong order."], "structure": {"cell": {"a": 9.053, "b": 5.232, "c": 13.275, "beta": 103.29}, "sites": [["Zr", "8f", 0.0425, 0.081, 0.887], ["Cr", "8f", 0.1084, 0.4097, 0.0756], ["Cr", "8f", 0.2283, 0.4194, 0.4243], ["Al", "4e", 0, 0.4257, 0.25], ["Al", "8f", 0.2449, 0.1601, 0.2501], ["C", "4c", 0.25, 0.25, 0], ["C", "8f", 0.0863, 0.2588, 0.4998]], "relaxed_in": "r²SCAN", "starting_structure": "a calculated one from the Open Quantum Materials Database"}, "values": {"is_altermagnet": false, "largest_spin_moment_within_a_sphere_μB": 1.34, "best_other_order_less_best_altermagnet_meV_per_magnetic_atom": -33}, "ground_state": {"method": "r²SCAN", "program": "dft", "energy_above_hull_meV_per_atom": 14, "magnetic_order": "antiferromagnetic"}, "notes_on_the_results": {"notes": ["In the calculated order, spins are opposed in all of the Cr1–Cr1 pairs at 2.64 Å and in all of the Cr2–Cr2 pairs at 2.64 Å. An element's sites are numbered as they come in the structure. The real crystal's pattern can be another.", "It isn't an altermagnet, since an inversion takes one spin's atoms to the other's, which makes the two spins' bands the same at every k-point. Of the orders that were searched, the best altermagnet lies 33 meV per Cr higher. That compares the best order of each sort on the structure and k-points of the search's rougher runs, and so leaves out what each gains by relaxing."]}}